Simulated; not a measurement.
{"formula": "LiGdUF8", "space_group": "I-4", "property": "electric field gradients and quadrupole couplings", "method": {"name": "r²SCAN+U (U = 1 eV on uranium)", "program": "dft", "known_error": "In our tests on 74 crystals, none a known magnet or with a U, 83 quadrupole couplings lay typically 10% from the measured ones, but small ones can be far off, and in four salts with nearly degenerate d orbitals Fe's Mössbauer splittings were mostly 1.6 to 3 times too large."}, "notes": ["The gradients are for atoms at rest. Vzz is the tensor's principal value of largest size. A coupling is the size of eQVzz/h, for the isotope's tabulated quadrupole moment Q (Stone, IAEA, INDC(NDS)-0833, 2021). A site's number counts its element's sites in the structure's order.", "Spin–orbit coupling is left out, which can move the gradients at and beside Gd and U. In our tests it moved some heavy elements' by next to nothing, and Bi's in Bi₂Se₃ by over half.", "The gradient at Gd is less sure than the known error says: in our tests on three metals, Gd's was 0.4 to 1.6 times the measured one.", "The remaining notes are on the crystal's structure and ground state.", "The ground state's moments on uranium are the spins alone, without the orbital moments that spin–orbit coupling brings. The real moments on uranium, and their order, may be quite different, or they may vanish.", "In our tests on UO₂, CeO₂ and CeF₃, the gap in r²SCAN+U was about 1 to 3 eV too narrow (against the measured gaps in Chen and Kaltsoyannis, J. Phys. Chem. C 126, 11426, 2022; Lukens et al., Chemical Science, 2023; and Itoh et al., Journal of Luminescence, 2009).", "With spin–orbit coupling a gap in r²SCAN+U is usually too narrow, so it needn't be nearer the real one than the gap without.", "r²SCAN+U can choose the wrong magnetic order, or give one to a crystal that really has none."], "caution": "The crystal's structure or ground state is in some doubt; see the notes after the results.", "values": {"sites": {"Li": {"Vzz_1e21_V_per_m2": 0.121, "asymmetry": 0.12, "Vzz_axis": "along c", "isotope": "7Li", "quadrupole_coupling_size_MHz": 0.117, "highest_NQR_line_MHz": 0.059}, "Gd": {"Vzz_1e21_V_per_m2": -1.75, "asymmetry": 0.14, "isotope": "155Gd", "quadrupole_coupling_size_MHz": 53.6, "highest_NQR_line_MHz": 26.9}, "U": {"Vzz_1e21_V_per_m2": null}, "F1": {"Vzz_1e21_V_per_m2": -3.42, "asymmetry": 0.72}, "F2": {"Vzz_1e21_V_per_m2": 3.91, "asymmetry": 0.18}}}, "structure": {"cell": {"a": 5.327, "c": 10.954}, "sites": [["Li", "2a", 0, 0, 0], ["Gd", "2c", 0, 0.5, 0.25], ["U", "2b", 0, 0, 0.5], ["F", "8g", 0.1598, 0.2803, 0.0756], ["F", "8g", 0.173, 0.8006, 0.6637]], "relaxed_in": "r²SCAN+U (U = 1 eV on uranium)", "starting_structure": "a calculated one, made by putting other elements into a structure from the Materials Project or the Crystallography Open Database and relaxing it with the learned potential PET-OMat"}, "ground_state": {"method": "r²SCAN+U", "program": "dft", "energy_above_hull_meV_per_atom": 59, "magnetic_order": "ferrimagnetic", "kind_of_order_is_decided_in_this_method": false}, "notes_on_the_results": {"notes": ["In 10²¹ V/m², Vzz comes out as −40.5 (asymmetry 0.13) at U. That isn't given as a value, since the f shell may be partly filled, and this calculation can't be relied on for which of its orbitals are filled.", "The gradients are those of the magnetic state, whose order, uneven filling of the orbitals or slight distortion can give a site a gradient or an asymmetry that the structure's symmetry forbids. Where it makes a site's atoms differ, the largest is given. Vzz runs from −3.42 to −3.20 at F1. An NQR line leaves out the hyperfine field of that order, which would split it.", "The remaining notes are on the crystal's structure and ground state.", "The magnetic order is undecided, since the lowest states are too close to rank with confidence.", "A distortion to a lower symmetry strains the crystal by up to 0.6% and shifts atoms by up to 0.03 Å, which is averaged out in the structure that is given.", "The electrons with a U may settle in several states, and this is the lowest that a search found in this cell."]}, "run_times": {"this_property": ["r²SCAN+U single point with electric field gradients (22 atoms, 64 k-points, spin-polarised): 5.5 min on 16 vCPUs (Intel Xeon)."]}}